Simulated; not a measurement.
{"formula": "In3ZrF7", "space_group": "P1", "property": "lattice thermal conductivity", "of": {"temperature_K": 300}, "method": {"name": "the phonons' Boltzmann equation with three-phonon, four-phonon and isotope scattering, and wave-like tunnelling between branches, on forces from r²SCAN+rVV10", "program": "The DFT code, phono3py 4.13 and FourPhonon 1.3, with our own scripts for the force constants", "known_error": "In our tests near 300 K, some in PBEsol, crystals that were too anharmonic for this method or had imaginary modes came out at 0.3 to 4 times the measured value."}, "notes": ["The crystal is taken as perfectly ordered, and any mixing of its elements on one kind of site, as in a solid solution, would usually lower the conductivity, and greatly if their masses differ widely.", "An element's sites are numbered in the order in which the structure lists them.", "Wavevectors q are in the reciprocal axes of the conventional cell.", "The remaining notes are on the crystal's structure and ground state.", "The gap of a halide in r²SCAN+rVV10 is typically 25 to 35% too narrow, by our tests."], "caution": "Some of these results are doubtful; see the notes after them.", "values": {"conductivity_W_per_m_K": null}, "structure": {"cell": {"a": 5.223, "b": 6.39, "c": 6.407, "alpha": 105.53, "beta": 108.59, "gamma": 93.67}, "sites": [["In", "1a", 0, 0, 0], ["In", "1a", 0.2356, 0.77, 0.447], ["In", "1a", 0.7243, 0.1811, 0.4178], ["Zr", "1a", 0.4773, 0.4727, 0.8978], ["F", "1a", 0.1809, 0.3808, 0.5752], ["F", "1a", 0.201, 0.3627, 0.0189], ["F", "1a", 0.3697, 0.7727, -0.0757], ["F", "1a", 0.5876, 0.1721, 0.822], ["F", "1a", 0.7428, 0.5587, 0.7539], ["F", "1a", 0.7596, 0.5726, 0.2164], ["F", "1a", 0.9773, 0.972, 0.6392]], "relaxed_in": "r²SCAN+rVV10", "starting_structure": "a calculated one from the Alexandria database"}, "ground_state": {"method": "r²SCAN+rVV10", "program": "dft", "energy_above_hull_meV_per_atom": 60, "magnetic_order": "none"}, "notes_on_the_results": {"notes": ["The conductivity isn't settled, since at 300 K the calculated widths of its phonons are on average 29.7% of their frequencies, counting none as over 100%, and we trust this perturbation theory only up to 8%. Without four-phonon scattering, whose calculated rates are unsure once they are so high, the mean width would be 11.6%. The fitted force constants give no imaginary phonon.", "Much of the heat would pass by tunnelling between modes, which this method overestimates in a crystal of weakly bound layers, chains or molecules. The solution itself came to 0.48 W/(m K), as a mean over directions. That and the figures below may be far off, and count as no values. In our tests, crystals that were too anharmonic mostly came out at 0.4 to 0.9 times their measured conductivities, but CuI at 4 times. The force constants were fitted to the forces in 296 randomly displaced supercells, with Born charges found by perturbation theory with r²SCAN.", "By direction, the solution came to 0.49 W/(m K) along a, 0.48 along b and 0.45 along c. The lowest isn't settled, since much of it is tunnelling between modes, which this method overestimates across weakly bound layers or chains.", "The heat capacity is 2.14 MJ/(m³ K). In displacements as large as classical thermal motion's, the cubic forces are 24% of the harmonic ones. The strongest bonds set that figure, which says little of a loosely held atom. Over all the modes, most of which carry little heat, the phonons' widths are on average 29.7% of their frequencies, and would be 11.6% without four-phonon scattering. Four-phonon collisions make 46% of the scattering of those that carry the heat.", "Half of the heat is carried by phonons below 29 cm⁻¹, and nine tenths below 304, in a spectrum that reaches 564 and whose widest gap runs from 314 to 416. Half is carried by free paths of over 1.00 nm, in modes that hold 0.99% of the heat capacity. Half is carried by phonons that are faster than 1.5 km/s, and half by those that live longer than 0.72 ps. These medians follow whichever modes still carry the heat, so more scattering can raise them.", "By frequency, in steps of 50 cm⁻¹ from zero, the shares of the heat are 63, 8, 5, 4, 4, 5, 1, 0, 2 and 5%, with 2% above 500. By branch, counted from the lowest at each wavevector, the first 6 carry 25, 19, 18, 1, 1 and 1%, and the other 27 together 35%.", "These are the 8 modes with the largest shares of the heat on this mesh of 891 wavevectors, each with its number of equivalent wavevectors, its frequency, speed and lifetime, and their joint share: branch 3 at q = (1/11, 0, 0), ×2, 17 cm⁻¹, 2.7 km/s, 5.8 ps, 3.6%; branch 3 at q = (0, 0, 1/9), ×2, 17 cm⁻¹, 2.5 km/s, 5.8 ps, 2.9%; branch 2 at q = (0, 0, 1/9), ×2, 12 cm⁻¹, 2.0 km/s, 7.3 ps, 2.3%; branch 3 at q = (0, 1/9, 0), ×2, 16 cm⁻¹, 2.5 km/s, 4.2 ps, 2.3%; branch 1 at q = (1/11, 0, 0), ×2, 9 cm⁻¹, 1.5 km/s, 11 ps, 2.2%; branch 1 at q = (1/11, 0, −1/9), ×2, 9 cm⁻¹, 1.9 km/s, 6.9 ps, 2.1%; branch 1 at q = (0, 0, 1/9), ×2, 10 cm⁻¹, 1.8 km/s, 7.6 ps, 2.1%; branch 1 at q = (0, 1/9, 0), ×2, 11 cm⁻¹, 1.8 km/s, 5.3 ps, 1.5%. The modes nearest Γ also stand for the longer waves that the mesh misses, so their shares, and those of the lowest frequencies, depend on the mesh. The four-phonon rates are sampled at random, so the lifetime and share of a mode that is scattered mostly that way can be far off.", "It would be 26% higher without four-phonon scattering, the same with one isotope of each element, and the same by relaxation times. Tunnelling between modes gives 78% of it, or 0.37 W/(m K), which is left out of the shares of the heat above. Our own correction for the longest sound waves, which phono3py's mesh samples poorly, gives 3% of the conductivity. In grains of 100 nm, whose walls scatter every phonon, it is 0.47 W/(m K), or 98% as much. That includes 0.37 W/(m K) of tunnelling, which was calculated again with the walls' scattering added to the modes' widths. Of the heat in those grains, tunnelling aside, half is carried below 30 cm⁻¹ and nine tenths below 310, and the lowest three branches carry 60%. Tunnelling isn't calculated again for the mean values without four-phonon scattering and with one isotope of each element, but is held at 0.37 W/(m K).", "By the fitted force constants, the lowest optical mode at Γ is 42 cm⁻¹, moving the atoms mostly along b, with 56% of its kinetic energy on In (27% on In3 and 24% on In2) and 35% on F (17% on F5); and the lowest mode of the waves that double the cell, at q = (0, 1/2, 1/2), is 23 cm⁻¹, with 59% of its kinetic energy on In (41% on In3 and 15% on In2), 24% on F and 17% on Zr. Under 40 cm⁻¹ the fit can be off by tens of cm⁻¹, and can hide a weak instability. A mode can be low because its atoms are heavy, so these shares needn't show which atom is held most loosely.", "At 300 K its phonons are strongly damped. Heat then also shifts their frequencies, which is left out, and can change the value by a third or more.", "A separate calculation of its harmonic spectrum, by frozen waves, found no imaginary mode at its own wavevectors.", "The remaining notes are on the crystal's structure and ground state.", "The crystal's relaxation moved far from the starting structure."]}, "run_times": {"this_property": ["Drawing of randomly displaced supercells: 3 s on 4 vCPUs (AMD EPYC).", "r²SCAN+rVV10 single point, 136 runs: from 4 s (44 atoms, 6 k-points) to 15 s (55 atoms, 9 k-points) on 16 vCPUs, summing to 19 min.", "r²SCAN+rVV10 single point, 164 runs: from 8 s (33 atoms, 4 k-points) to 19 s (33 atoms, 2×2×2 k-mesh) on 4 vCPUs (AMD EPYC), summing to 37 min.", "r²SCAN DFPT permittivity and Born charges with their ground state (11 atoms, 80 k-points, further k-points of its own for the field's response): 25 s on 16 vCPUs (AMD EPYC).", "phono3py and FourPhonon, phonon Boltzmann transport with three-phonon scattering and randomly sampled four-phonon processes, after a fit of force constants to given forces (11 atoms, 891 three-phonon q-points): 25 min on 16 vCPUs (AMD EPYC).", "Together these used 14 vCPU-hours."]}}